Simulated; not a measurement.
{"formula": "CsEu(CO3)2", "space_group": "C2/c", "property": "orbital make-up of the electronic states", "method": {"name": "r²SCAN, with Löwdin's projections of the states", "program": "our DFT code", "known_error": "In our tests on 61 crystals, our DFT code and VASP agreed within 0.05 eV on a centre and 1 point on a share nine times in ten, but another choice of orbitals often changes a share by 10 to 60% of itself, and typically moves a centre by 0.1 eV, or by 0.3 for an early metal's d and 0.7 for a metal's p."}, "notes": ["Our DFT code projects the states on free atoms' orbitals, made orthogonal by Löwdin's method, and our own script averages over energy, so counts and shares are approximate.", "A shell's centre is the mean energy of the middle 80% of its filled states, over all its element's atoms, and its marks are the means around their 10% and 90% points. Its count includes its share of the bonds, so a formally empty shell has one too.", "What a shell has below the lowest energy that is counted, as in the 2s bands of N, O and F, is left out, so its count can be short.", "Energies are from the valence-band top, and states are counted down to −12 eV, or −17 for Cs 5p. A shell may have gaps between its marks, so its centre is a mean and needn't be a level. Weight in a distant band can pull a mark far out, and the centre too.", "The shares of the highest filled and the lowest empty state are means over any states that are degenerate with them. Those within 0.3 eV can differ, since a flatter band nearby can outweigh that state.", "The rest of the states lies in shells that aren't named, such as most elements' outer s, or in no orbital, as between the atoms. Most metals' empty p shells aren't projected on, so their neighbours' counts and shares take in part of that weight.", "The empty d shell of Cs isn't projected on, so the other atoms' shares take in part of that weight.", "The d shell of Eu is wide enough to take in part of the neighbours' states, so its weight in the filled states can be too high.", "These states are calculated without spin–orbit coupling, which would split Cs 5p and Eu 4f.", "The remaining notes are on the crystal's structure and ground state.", "r²SCAN puts Eu's filled 4f levels too high, which narrows the gap of a compound of divalent Eu or closes it, and its volume can be 5% too small. It also binds trivalent Eu too weakly, by about 0.6 eV for each Eu atom beyond its usual error, in our test against measurement.", "Beside the open 4f shell of trivalent Ce, Eu or Yb, the gap in r²SCAN usually opens at the 4f levels, and was 4 to 8 times too narrow in our tests on five oxides.", "r²SCAN can choose the wrong magnetic order, or give one to a crystal that really has none."], "caution": "The crystal's structure or ground state is in some doubt; see the notes after the results.", "structure": {"cell": {"a": 9.147, "b": 9.419, "c": 7.469, "beta": 111.31}, "sites": [["Cs", "4e", 0, 0.098, 0.25], ["Eu", "4e", 0, 0.5978, 0.25], ["C", "8f", 0.2186, 0.3735, 0.2392], ["O", "8f", 0.085, 0.3778, 0.0969], ["O", "8f", 0.177, 0.2187, 0.7492], ["O", "8f", 0.2406, 0.4676, 0.3713]], "relaxed_in": "r²SCAN", "starting_structure": "a guess, made by putting other elements into another crystal's structure, and relaxing or resizing it with learned potentials"}, "values": {"filled_shells": {"Cs 5p": {"electrons_per_atom": 5.9, "centre_eV": -6.41, "lower_mark_eV": -7.2, "upper_mark_eV": -5.1}, "Eu 5d": {"electrons_per_atom": 1.1, "centre_eV": -4.32, "lower_mark_eV": -7.9, "upper_mark_eV": -1.3}, "Eu 4f": {"electrons_per_atom": 6.2, "centre_eV": -0.98, "lower_mark_eV": -1.8, "upper_mark_eV": -0.4}, "C 2p": {"electrons_per_atom": 1.4, "centre_eV": -6.12, "lower_mark_eV": -7.1, "upper_mark_eV": -5.2}, "O 2p": {"electrons_per_atom": 4.7, "centre_eV": -3.23, "lower_mark_eV": -7.2, "upper_mark_eV": -0.9}}, "shares_within_0.3_eV_of_the_valence_band_top_percent": {"O 2p": 51, "Eu 4f": 47, "Eu 5d": 1, "the rest": 2}, "shares_within_0.3_eV_of_the_conduction_band_bottom_percent": {"Eu 4f": 78, "O 2p": 20, "Eu 5d": 1, "the rest": 1}, "shares_of_the_highest_filled_state_percent": {"O 2p": 54, "Eu 4f": 43, "Eu 5d": 1, "the rest": 2}, "shares_of_the_lowest_empty_state_percent": {"Eu 4f": 95, "O 2p": 4, "the rest": 1}, "other_spins_edge_below_the_valence_band_top_eV": 0.34, "other_spins_edge_above_the_conduction_band_bottom_eV": 4.12, "top_and_bottom_have_opposite_spins": false}, "ground_state": {"method": "r²SCAN", "program": "our DFT code", "energy_above_hull_meV_per_atom": 0, "magnetic_order": "ferromagnetic", "kind_of_order_is_decided_in_this_method": false}, "notes_on_the_results": {"notes": ["The highest energy at which Cs 5p holds most of the states is −6.85 eV, with no empty range between that and the next filled states.", "The remaining notes are on the crystal's structure and ground state.", "Its Eu has a moment of about 6 μB, which marks it as trivalent, or nearly so. The real trivalent ion has no moment in its ground state, since its orbital moment, which is left out here, cancels its spin. r²SCAN also puts its one empty majority-spin 4f level at or just above the Fermi level, which closes any real gap or makes it far too narrow.", "The magnetic order is undecided, since the lowest states are too close to rank with confidence.", "The gap depends on the order: in r²SCAN and on the same k-points, another state, with opposed spins and no net moment, has a gap that is 0.07 eV wider."]}, "run_times": {"this_property": ["Our DFT code, r²SCAN single point with density of states (20 atoms, 5×5×5 k-mesh, 648-point k-mesh for the density of states, spin-polarised): 1.8 min on 16 vCPUs (AMD EPYC)."]}}